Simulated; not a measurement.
{"formula": "Li2W2O7", "space_group": "P-1", "property": "band gap under pressure", "method": {"name": "r²SCAN, from cells of slightly less and more volume with the shape and atoms relaxed, at 0 K", "program": "dft", "known_error": "In our tests of r²SCAN on nine mostly stiff crystals without moments, the gap's dE/d ln V was on average 1.0 eV from the measured one and its dE/dP 7 meV per GPa, though a soft crystal's error per GPa can be many times that."}, "notes": ["The slopes leave out spin–orbit coupling, which can change them.", "The remaining notes are on the crystal's structure and ground state.", "In a wide-gap oxide of Ti, V, Nb, Ta, Mo or W, the gap in r²SCAN is typically 0 to 15% below the measured edge of absorption, by our tests."], "caution": "Some of these results are doubtful; see the notes after them.", "values": {"gap_slope_with_pressure_meV_per_GPa": -17.3, "gap_slope_with_log_volume_eV": 1.07, "least_direct_gap_slope_with_log_volume_eV": 0.94, "hydrostatic_bulk_modulus_GPa": 61.8}, "structure": {"cell": {"a": 5.06, "b": 7.049, "c": 8.33, "alpha": 69.66, "beta": 77.44, "gamma": 84.82}, "sites": [["Li", "2i", 0.3093, 0.2394, 0.4046], ["Li", "2i", 0.1409, 0.5024, 0.7666], ["W", "2i", 0.1873, 0.9507, 0.8354], ["W", "2i", 0.3017, 0.7466, 0.3221], ["O", "2i", 0.0497, 0.1063, 0.6323], ["O", "2i", 0.0799, 0.7118, 0.8679], ["O", "2i", 0.1801, 0.9144, 0.0749], ["O", "2i", 0.1789, 0.5217, 0.3201], ["O", "2i", 0.3553, 0.6868, 0.5362], ["O", "2i", 0.3529, 0.2522, 0.7999], ["O", "2i", 0.4607, 0.0623, 0.266]], "relaxed_in": "r²SCAN", "starting_structure": "a calculated one from the Materials Project"}, "ground_state": {"method": "r²SCAN", "program": "dft", "energy_above_hull_meV_per_atom": 0, "band_gap_eV": 4.06, "band_gap_with_spin_orbit_eV": 4.03, "magnetic_order": "none"}, "notes_on_the_results": {"notes": ["With 2% less and more volume (steps of 0.02 in ln V), and the shape and atoms relaxed, the pressure changes by +1.28 and −1.19 GPa, which is a bulk modulus of 61.8 GPa. Each 1% of volume changes a by 0.26%, b by 0.24% and c by 0.47%, and the angles too.", "The r²SCAN gap changes by −22 meV when squeezed and by +20 meV when stretched, so dE/d ln V is 1.07 eV and dE/dP is −17.3 meV per GPa.", "The least direct gap changes by −20 meV when squeezed and by +18 meV when stretched, so its dE/d ln V is 0.94 eV and its dE/dP is −15.3 meV per GPa.", "A slope of under 1 eV in the volume is within the method's error, so even its sign is unsure.", "The remaining notes are on the crystal's structure and ground state.", "The crystal's relaxation moved far from the starting structure."]}, "run_times": {"this_property": ["r²SCAN relaxation in a fixed cell, 11 runs (22 atoms, 160 k-points): from 27 s (4 steps) to 47 s (7 steps) on 16 vCPUs (AMD EPYC), summing to 6.8 min.", "r²SCAN single point with band energies, 3 runs (22 atoms, 45 k-points, bands at 85 k-points): 10 to 13 s each on 16 vCPUs (AMD EPYC), summing to 34 s.", "Together these used 2.0 vCPU-hours."]}}